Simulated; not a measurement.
{"formula": "C18H12O14Yb2", "space_group": "P-1", "property": "band gap and magnetic moments under pressure", "method": {"name": "r²SCAN+rVV10, from cells of slightly less and more volume with the shape and atoms relaxed, at 0 K", "program": "dft", "known_error": "In our tests of r²SCAN on nine mostly stiff crystals without moments, the gap's dE/d ln V was on average 1.0 eV from the measured one and its dE/dP 7 meV per GPa, though a soft crystal's error per GPa can be many times that, and those tests say nothing of a magnet's slopes."}, "notes": ["The slopes leave out spin–orbit coupling, which can change them.", "The remaining notes are on the crystal's structure and ground state.", "r²SCAN binds trivalent Yb too weakly, by about 0.6 eV for each Yb atom beyond its usual error, and divalent YbCl₂ by 0.4, in our tests against measurement. It also puts Yb's filled 4f levels too high, which narrows the gap of a compound of divalent Yb or closes it.", "Beside the open 4f shell of trivalent Ce, Eu or Yb, the gap in r²SCAN+rVV10 usually opens at the 4f levels, and was 4 to 8 times too narrow in our tests on five oxides.", "r²SCAN+rVV10 can choose the wrong magnetic order, or give one to a crystal that really has none."], "caution": "The crystal's structure or ground state is in some doubt; see the notes after the results.", "values": {"gap_slope_with_pressure_meV_per_GPa": null, "gap_slope_with_log_volume_eV": null, "least_direct_gap_slope_with_log_volume_eV": null, "log_moment_slope_with_log_volume": null, "hydrostatic_bulk_modulus_GPa": null}, "structure": {"cell": {"a": 6.992, "b": 7.47, "c": 10.1, "alpha": 74.52, "beta": 71.4, "gamma": 87.8}, "sites": [["Yb", "2i", 0.1882, 0.2837, 0.4862], ["H", "2i", 0.2306, 0.4157, 0.146], ["H", "2i", 0.1847, 0.8027, 0.093], ["H", "2i", 0.3399, 0.3925, 0.8936], ["H", "2i", 0.2793, 0.6625, 0.3357], ["H", "2i", 0.433, 0.8049, 0.8537], ["H", "2i", 0.496, 0.5868, 0.3352], ["C", "2i", 0.0621, 0.4892, 0.8571], ["C", "2i", 0.1229, 0.4646, 0.7087], ["C", "2i", 0.1298, 0.451, 0.0822], ["C", "2i", 0.1913, 0.4394, 0.9403], ["C", "2i", 0.2132, 0.9911, 0.2793], ["C", "2i", 0.3238, 0.8877, 0.052], ["C", "2i", 0.3608, 0.9981, 0.1339], ["C", "2i", 0.4182, 0.9296, 0.5593], ["C", "2i", 0.4622, 0.8889, 0.9184], ["O", "2i", 0.0267, 0.5343, 0.6217], ["O", "2i", 0.1138, 0.8378, 0.3508], ["O", "2i", 0.1986, 0.1324, 0.325], ["O", "2i", 0.2494, 0.9914, 0.6091], ["O", "2i", 0.2652, 0.3583, 0.672], ["O", "2i", 0.3608, 0.5525, 0.3372], ["O", "2i", 0.4699, 0.7656, 0.5955]], "relaxed_in": "r²SCAN+rVV10", "starting_structure": "a measured one from the Crystallography Open Database"}, "ground_state": {"method": "r²SCAN+rVV10", "program": "dft", "energy_above_hull_meV_per_atom": 132, "band_gap_eV": 0.76, "band_gap_with_spin_orbit_eV": 0.77, "magnetic_order": "antiferromagnetic", "kind_of_order_is_decided_in_this_method": false}, "notes_on_the_results": {"notes": ["Under pressure the structure rearranges, with atoms moving by up to 0.17 Å, so the numbers that follow may be far off, and don't count as results. With 2% less and more volume (steps of 0.02 in ln V), and the shape and atoms relaxed, in the same magnetic order, the pressure changes by +0.49 and −0.53 GPa, which is a bulk modulus of 25.6 GPa. Each 1% of volume changes a by 0.34%, b by 0.36% and c by 0.23%, and the angles too. The r²SCAN+rVV10 gap changes by +38 meV when squeezed and by −41 meV when stretched, so dE/d ln V is −1.99 eV and dE/dP is 77.9 meV per GPa. The least direct gap changes by +38 meV when squeezed and by −40 meV when stretched, so its dE/d ln V is −1.96 eV and its dE/dP is 76.8 meV per GPa. The moments are too weak for a slope, at 0.044 μB per atom. From the squeezed cell to the stretched one, the integral of the spin density's size is 0.044, 0.044 and 0.044 μB per atom.", "The remaining notes are on the crystal's structure and ground state.", "The magnetic order is undecided, since the lowest states are too close to rank with confidence.", "The gap depends on the order: in r²SCAN+rVV10 and on the same k-points, another state, with a net moment of 1.0 μB per formula unit, has a gap that is 0.06 eV narrower."]}, "run_times": {"this_property": ["r²SCAN+rVV10 relaxation in a fixed cell, 11 runs (46 atoms, 100 k-points, spin-polarised): from 14 min (3 steps) to 45 min (12 steps) on 16 vCPUs (AMD EPYC), summing to 6.1 h.", "r²SCAN+rVV10 single point with band energies, 3 runs (46 atoms, 100 k-points, bands at 56 k-points, spin-polarised): 97 s to 2.5 min each on 16 vCPUs (AMD EPYC), summing to 6.2 min.", "Together these used 99 vCPU-hours."]}}